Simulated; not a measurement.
{"formula": "NaFe(SO4)2", "space_group": "C2/m", "property": "lattice thermal conductivity", "of": {"temperature_K": 600}, "method": {"name": "the phonons' Boltzmann equation with three-phonon, four-phonon and isotope scattering but none by spins, and wave-like tunnelling between branches, on forces from r²SCAN+U", "program": "The DFT code, phono3py 4.13 and FourPhonon 1.3, with our own scripts for the force constants", "known_error": "In our tests near 300 K, some in PBEsol, crystals that were too anharmonic for this method or had imaginary modes came out at 0.3 to 4 times the measured value."}, "notes": ["The crystal is taken as perfectly ordered, and any mixing of its elements on one kind of site, as in a solid solution, would usually lower the conductivity, and greatly if their masses differ widely.", "An element's sites are numbered in the order in which the structure lists them.", "Wavevectors q are in the reciprocal axes of the conventional cell.", "The remaining notes are on the crystal's structure and ground state.", "In our tests on oxides, the gap in r²SCAN with a U missed measured ones by 0.5 eV on average, and was about as often too wide as too narrow.", "r²SCAN+U can choose the wrong magnetic order, or give one to a crystal that really has none."], "caution": "Some of these results are doubtful; see the notes after them.", "structure": {"cell": {"a": 8.019, "b": 5.2, "c": 7.09, "beta": 91.52}, "sites": [["Na", "2a", 0, 0, 0], ["Fe", "2c", 0, 0, 0.5], ["S", "4i", 0.3601, 0, 0.723], ["O", "4i", 0.2406, 0, 0.5599], ["O", "4i", 0.2824, 0, 0.9036], ["O", "8j", 0.0313, 0.2672, 0.2947]], "relaxed_in": "r²SCAN+U (U = 2.5 eV on Fe)", "starting_structure": "a calculated one from the Materials Project"}, "values": {"conductivity_W_per_m_K": null}, "ground_state": {"method": "r²SCAN+U", "program": "dft", "energy_above_hull_meV_per_atom": 0, "magnetic_order": "antiferromagnetic"}, "notes_on_the_results": {"notes": ["The conductivity isn't settled, since the calculation gives its phonons a mean width of 18.0% of their frequencies, counting none as over 100%, which is too wide for the method, whose limit is 8%. That width may be the method's error, since the crystal has stiff bonds, with phonons up to 1302 cm⁻¹, and where such bonds swing, as in a molecular ion, this method can overstate four-phonon scattering. Without four-phonon scattering, whose calculated rates are unsure once they are so high, the mean width would be 6.3%. The fitted force constants give no imaginary phonon.", "The solution itself came to 1.09 W/(m K), as a mean over directions. That and the figures below may be far off, and count as no values. In our tests, crystals that were too anharmonic mostly came out at 0.4 to 0.9 times their measured conductivities, but CuI at 4 times. The force constants were fitted to the forces in 58 randomly displaced supercells, with Born charges found by perturbation theory with PBEsol+U, on the crystal as relaxed in that, with a U of 3.5 eV on Fe.", "By direction, the solution came to 1.10 W/(m K) along a, 1.35 along b and 0.82 along c, and its principal values are 0.76, 1.16 and 1.35. The lowest lies 23° from the normal to a and b.", "The forces are those of the antiferromagnetic state that was calculated, at 0 K. Its spins then have less symmetry than the crystal, so the fit averages the force constants over their domains, and misses the harmonic forces by 0.5%. Heat that the spins carry is left out, and so is their scattering of phonons. That scattering would lower the lattice's part, above all where the spins are disordered. In our test at 300 K, MnF₂, MnO and MnTe, and NiO and Fe₂O₃ with a U, came out at 0.7 to 1.4 times their measured conductivities, but Cr₂O₃ at 3.4 times.", "The heat capacity is 2.89 MJ/(m³ K). In displacements as large as classical thermal motion's, the cubic forces are 19% of the harmonic ones. The strongest bonds set that figure, which says little of a loosely held atom. Over all the modes, most of which carry little heat, the phonons' widths are on average 18.0% of their frequencies, and would be 6.3% without four-phonon scattering. Four-phonon collisions make 45% of the scattering of those that carry the heat.", "Half of the heat is carried by phonons below 97 cm⁻¹, and nine tenths below 1019, in a spectrum that reaches 1302 and whose widest gap runs from 677 to 982. Half is carried by free paths of over 0.82 nm, in modes that hold 2.2% of the heat capacity. Half is carried by phonons that are faster than 2.8 km/s, and half by those that live longer than 0.29 ps. These medians follow whichever modes still carry the heat, so more scattering can raise them.", "By frequency, in steps of 200 cm⁻¹ from zero, the shares of the heat are 69, 15, 3, 2, 0 and 10%, with 1% above 1200. By branch, counted from the lowest at each wavevector, the first 6 carry 16, 18, 15, 6, 3 and 3%, and the other 30 together 40%.", "These are the 8 modes with the largest shares of the heat on this mesh of 630 wavevectors, each with its number of equivalent wavevectors, its frequency, speed and lifetime, and their joint share: branch 3 at q = (1/5, 0, 0), ×2, 45 cm⁻¹, 5.5 km/s, 3.5 ps, 4.9%; branch 2 at q = (0, 1/9, 0), ×2, 28 cm⁻¹, 3.9 km/s, 4.9 ps, 2.8%; branch 2 at q = (1/5, 1/9, 0), ×4, 38 cm⁻¹, 3.3 km/s, 3.0 ps, 2.4%; branch 3 at q = (1/5, 1/9, 0), ×4, 68 cm⁻¹, 6.2 km/s, 0.82 ps, 2.2%; branch 1 at q = (0, 1/9, 0), ×2, 21 cm⁻¹, 3.2 km/s, 5.2 ps, 2.0%; branch 3 at q = (0, 1/9, 0), ×2, 52 cm⁻¹, 7.0 km/s, 0.98 ps, 1.8%; branch 34 at q = (0, 1/9, 1/7), ×4, 1091 cm⁻¹, 13 km/s, 0.24 ps, 1.2%; branch 2 at q = (1/5, 0, 0), ×2, 29 cm⁻¹, 3.3 km/s, 2.3 ps, 1.2%. The modes nearest Γ also stand for the longer waves that the mesh misses, so their shares, and those of the lowest frequencies, depend on the mesh. The four-phonon rates are sampled at random, so the lifetime and share of a mode that is scattered mostly that way can be far off.", "It would be 68% higher without four-phonon scattering, the same with one isotope of each element, and the same by relaxation times, which treat every collision as resisting the flow. Tunnelling between modes gives 62% of it, or 0.67 W/(m K), which is left out of the shares of the heat above. Our own correction for the longest sound waves, which phono3py's mesh samples poorly, gives 4% of the conductivity. In grains of 100 nm, whose walls scatter every phonon, it is 1.07 W/(m K), or 98% as much. That includes 0.67 W/(m K) of tunnelling, which was calculated again with the walls' scattering added to the modes' widths. Of the heat in those grains, tunnelling aside, half is carried below 101 cm⁻¹ and nine tenths below 1025, and the lowest three branches carry 46%. With tunnelling, the conductivity within such a grain is 1.08 W/(m K) along a, 1.33 along b and 0.82 along c. Tunnelling isn't calculated again for the mean values without four-phonon scattering and with one isotope of each element, but is held at 0.67 W/(m K).", "By the fitted force constants, the lowest optical mode at Γ is 76 cm⁻¹, moving the atoms mostly along b, with 55% of its kinetic energy on Na and 43% on O (21% on O3 and 19% on O2); and the lowest mode of the waves that double the cell, at q = (1, 0, 1/2), is 16 cm⁻¹, with 59% of its kinetic energy on O (49% on O3) and 37% on Na. Under 40 cm⁻¹ the fit can be off by tens of cm⁻¹, and can hide a weak instability. A mode can be low because its atoms are heavy, so these shares needn't show which atom is held most loosely.", "At 600 K its phonons are strongly damped. Heat then also shifts their frequencies, which is left out, and can change the value by a third or more. The widths and the four-phonon share may be too high, and the conductivity too low, since the crystal has stiff bonds, with phonons up to 1302 cm⁻¹, and where such bonds swing, as in a molecular ion, this method can overstate four-phonon scattering.", "A separate calculation of its harmonic spectrum, by frozen waves, found no imaginary mode at its own wavevectors."]}, "run_times": {"this_property": ["Drawing of randomly displaced supercells: 3 s on 4 vCPUs (AMD EPYC).", "r²SCAN+U single point, 62 runs (spin-polarised): from 11 s (72 atoms, 4 k-points) to 42 s (120 atoms, 6 k-points) on 16 vCPUs (AMD EPYC), summing to 22 min.", "PBEsol+U single point (24 atoms, 32 k-points, spin-polarised): 23 s on 4 vCPUs (Intel Xeon).", "PBEsol+U single point (24 atoms, 144 k-points, spin-polarised): 16 s on 16 vCPUs (AMD EPYC).", "PBEsol+U relaxation (24 atoms, 32 k-points, spin-polarised, 7 steps): 19 s on 16 vCPUs (AMD EPYC).", "PBEsol+U single point with band energies, 3 runs (24 atoms, 144 k-points, spin-polarised): from 17 s (bands at 30 k-points) to 32 s (bands at 133 k-points) on 16 vCPUs (AMD EPYC), summing to 73 s.", "PBEsol+U DFPT permittivity and Born charges with their ground state (24 atoms, 60 k-points, further k-points of its own for the field's response, spin-polarised): 48 s on 16 vCPUs (AMD EPYC).", "phono3py and FourPhonon, phonon Boltzmann transport with three-phonon scattering and randomly sampled four-phonon processes, after a fit of force constants to given forces (12 atoms, 630 three-phonon q-points): 6.0 min on 16 vCPUs (AMD EPYC).", "Together these used 8.2 vCPU-hours."]}}